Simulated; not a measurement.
{"formula": "MgZrAgAu", "space_group": "F-43m", "property": "relaxed structure and formation energy", "method": {"name": "r²SCAN", "program": "our DFT code", "known_error": "On alloys and other crystals with few anions or none in our tests, it missed measured formation enthalpies by 0.05 eV per atom and volumes by 1.5% on average. Its competing phases and elements may have used any of our builds. Put on one zero, their energies agreed within 0.13 meV per atom in nine of ten, but about one magnetic run in fifty ended in another state."}, "notes": ["A learned potential took the relaxation's first steps, and DFT finished it. No distortion of lower symmetry was looked for, except any that an order of spins or orbitals brings, so the crystal may be unstable against one.", "The values with spin–orbit coupling rest on a further run, with no atom moved. All the others leave it out. In our tests on six compounds, our DFT code and VASP differed by 0.01 eV per atom on average in the coupling's effect on the formation energy.", "The hull is built from a list of measured and predicted phases of these elements, in the same method. Most of those were relaxed by a learned potential and then loosely by DFT, which in a few left the potential's cell as it was.", "In our tests the cohesive energies of 22 transition metals missed by 0.4 eV per atom on average, and a compound carries its elements' errors in proportion.", "The states at the Fermi level are averaged over about 0.1 eV.", "The formation energy is relative to hcp Mg, ω-Zr (lower in r²SCAN than its usual form), fcc Ag and fcc Au.", "Our list of phases has no other structure of this formula, so none was compared."], "values": {"formation_energy_eV_per_atom": -0.41, "energy_above_hull_meV_per_atom": 0, "cohesive_energy_eV_per_atom": 3.83, "band_gap_eV": 0.0, "states_at_fermi_level_per_eV_per_atom": 0.41, "unenhanced_sommerfeld_coefficient_mJ_per_K2_per_mol_of_atoms": 0.96, "density_g_per_cm3": 9.31, "volume_Å3_per_atom": 18.75, "magnetic_order": "none", "formation_energy_with_spin_orbit_eV_per_atom": -0.429, "band_gap_with_spin_orbit_eV": 0.0, "states_at_fermi_level_with_spin_orbit_per_eV_per_atom": 0.43, "dimensions_of_bonding": 3, "is_polar": false, "nearest_neighbours_Å": {"Mg–Au": 2.9, "Zr–Ag": 2.9}, "neighbours": {"Mg": "4 Au at 2.90 Å, 4 Ag at 2.90 Å and 6 Zr at 3.35 Å", "Zr": "4 Ag at 2.90 Å, 4 Au at 2.90 Å and 6 Mg at 3.35 Å", "Ag": "4 Zr at 2.90 Å, 4 Mg at 2.90 Å and 6 Au at 3.35 Å", "Au": "4 Mg at 2.90 Å, 4 Zr at 2.90 Å and 6 Ag at 3.35 Å"}, "lowest_mixture_of_other_formulas": [{"formula": "MgAg", "space_group": "Pm-3m", "share_of_atoms": 0.333, "formation_energy_eV_per_atom": -0.211, "structure_is_from": "the Materials Project"}, {"formula": "MgZrAu2", "space_group": "Fm-3m", "share_of_atoms": 0.333, "formation_energy_eV_per_atom": -0.644, "structure_is_from": "the Materials Project"}, {"formula": "Zr2AgAu", "space_group": "Pmma", "share_of_atoms": 0.333, "formation_energy_eV_per_atom": -0.369, "structure_is_from": "OQMD"}], "energy_above_that_mixture_meV_per_atom": -2}, "structure": {"cell": {"a": 6.695}, "sites": [["Mg", "4a", 0, 0, 0], ["Zr", "4b", 0.5, 0.5, 0.5], ["Ag", "4c", 0.25, 0.25, 0.25], ["Au", "4d", 0.75, 0.75, 0.75]], "relaxed_in": "r²SCAN", "before_relaxation": {"source": "a calculated one from the Open Quantum Materials Database", "space_group": "F-43m", "cell": {"a": 6.735}, "sites": [["Mg", "4a", 0, 0, 0], ["Zr", "4b", 0.5, 0.5, 0.5], ["Ag", "4c", 0.25, 0.25, 0.25], ["Au", "4d", 0.75, 0.75, 0.75]]}}, "notes_on_the_results": {"notes": ["No lower state came from starting with parallel or opposed spins."]}, "run_times": {"relaxation_and_ground_state": ["The learned potential PET-MAD, first guess at the structure, which DFT may not use (4 atoms): 10 s on 4 vCPUs (Intel Xeon).", "Our DFT code, r²SCAN single point, 8 runs: from 3 s (4 atoms, 5×5×5 k-mesh, spin-polarised) to 12 s (8 atoms, 256 k-points, spin-polarised, light settings) on 4 vCPUs (AMD EPYC), summing to 45 s.", "Our DFT code, r²SCAN relaxation, 2 runs (4 atoms): 6 s (8×8×8 k-mesh, 5 steps) and 10 s (14×14×14 k-mesh, 3 steps) on 4 vCPUs (AMD EPYC).", "Our DFT code, r²SCAN single point with band energies (4 atoms, 9×9×9 k-mesh, bands at 108 k-points): 6 s on 4 vCPUs (AMD EPYC).", "Our DFT code, r²SCAN single point with density of states (4 atoms, 12×12×12 k-mesh): 7 s on 4 vCPUs (AMD EPYC).", "Our DFT code, r²SCAN+SOC single point with density of states (4 atoms, 12×12×12 k-mesh): 9 s on 16 vCPUs (AMD EPYC).", "Together these used 8.0 vCPU-minutes."]}}